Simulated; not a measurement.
{"formula": "Y5Pt2In", "space_group": "I4/mcm", "property": "relaxed structure and formation energy", "method": {"name": "r²SCAN", "program": "dft", "known_error": "On alloys and other crystals with few anions or none in our tests, it missed measured formation enthalpies by 0.05 eV per atom and volumes by 1.5% on average. Its competing phases and elements may have used any of our builds. Put on one zero, their energies agreed within 0.13 meV per atom in nine of ten, but about one magnetic run in fifty ended in another state."}, "notes": ["A learned potential took the relaxation's first steps, and DFT finished it. No distortion of lower symmetry was looked for, except any that an order of spins or orbitals brings, so the crystal may be unstable against one.", "The values with spin–orbit coupling rest on a further run, with no atom moved and the spins started along c. All the others leave it out.", "The hull is built from a list of measured and predicted phases of these elements, in the same method. Most of those were relaxed by a learned potential and then loosely by DFT, which in a few left the potential's cell as it was.", "In our tests the cohesive energies of 22 transition metals missed by 0.4 eV per atom on average, and a compound carries its elements' errors in proportion.", "The states at the Fermi level are averaged over about 0.1 eV.", "A label such as Y1 counts that element's sites, in the structure's order.", "The formation energy is relative to hcp Y (ferromagnetic in r²SCAN, unlike the real metal; the moments lower that metal by about 40 meV per Y atom), fcc Pt and tetragonal In.", "Our list of phases has no other structure of this formula, so none was compared."], "caution": "Some of these results are doubtful; see the notes after them.", "structure": {"cell": {"a": 7.854, "c": 13.515}, "sites": [["Y", "4c", 0, 0, 0], ["Y", "16l", 0.1597, 0.6597, 0.1367], ["Pt", "8h", 0.3637, 0.8637, 0], ["In", "4a", 0, 0, 0.25]], "relaxed_in": "r²SCAN", "before_relaxation": {"source": "a calculated one from the Alexandria database", "space_group": "I4/mcm", "cell": {"a": 7.883, "c": 13.49}, "sites": [["Y", "4c", 0, 0, 0], ["Y", "16l", 0.1595, 0.6595, 0.1378], ["Pt", "8h", 0.3641, 0.8641, 0], ["In", "4a", 0, 0, 0.25]]}}, "values": {"formation_energy_eV_per_atom": -0.912, "energy_above_hull_meV_per_atom": 4, "cohesive_energy_eV_per_atom": 5.21, "band_gap_eV": 0.0, "states_at_fermi_level_per_eV_per_atom": 0.99, "unenhanced_sommerfeld_coefficient_mJ_per_K2_per_mol_of_atoms": 2.34, "density_g_per_cm3": 7.57, "volume_Å3_per_atom": 26.05, "magnetic_order": "ferromagnetic", "kind_of_order_is_decided_in_this_method": true, "net_moment_μB_per_formula_unit": 0.58, "formation_energy_with_spin_orbit_eV_per_atom": -0.912, "band_gap_with_spin_orbit_eV": 0.0, "states_at_fermi_level_with_spin_orbit_per_eV_per_atom": 0.96, "dimensions_of_bonding": 3, "is_polar": false, "nearest_neighbours_Å": {"Y–Pt": 2.92, "Y–In": 3.33}, "neighbours": {"Y1": "4 Pt at 3.05 Å, 2 In at 3.38 Å and 8 Y at 3.48 Å", "Y2": "3 Pt (1 at 2.92 and 2 at 2.98 Å), 2 In at 3.33 Å and 5 Y at 3.48 to 3.69 Å", "Pt": "8 Y (2 at 2.92, 4 at 2.98 and 2 at 3.05 Å) and 1 Pt at 3.03 Å", "In": "10 Y (8 at 3.33 and 2 at 3.38 Å)"}, "lowest_mixture_of_other_formulas": [{"formula": "Y5Pt3", "space_group": "P4/ncc", "share_of_atoms": 0.5, "formation_energy_eV_per_atom": -1.088, "structure_is_from": "Alexandria"}, {"formula": "Y3In2", "space_group": "I4/mcm", "share_of_atoms": 0.312, "formation_energy_eV_per_atom": -0.592, "structure_is_by_analogy": true}, {"formula": "Y2Pt", "space_group": "Pnma", "share_of_atoms": 0.188, "formation_energy_eV_per_atom": -0.998, "structure_is_from": "the Materials Project"}], "energy_above_that_mixture_meV_per_atom": 4}, "notes_on_the_results": {"notes": ["The relaxed crystal is itself among the listed phases, one from Alexandria.", "DFT often gives a metal weak moments that the real one lacks, so this one's may not be real."]}, "run_times": {"relaxation_and_ground_state": ["The learned potential PET-MAD, first guess at the structure, which DFT may not use (16 atoms): 11 s on 4 vCPUs (AMD EPYC).", "r²SCAN single point, 6 runs (16 atoms): from 13 s (75 k-points, light settings) to 44 s (75 k-points, spin-polarised, light settings) on 4 vCPUs (AMD EPYC), summing to 3.2 min.", "r²SCAN single point, 5 runs (16 atoms): from 13 s (245 k-points) to 46 s (75 k-points, spin-polarised, light settings) on 16 vCPUs (AMD EPYC), summing to 2.4 min.", "r²SCAN relaxation (16 atoms, 5×5×5 k-mesh, spin-polarised, 5 steps): 30 s on 16 vCPUs (AMD EPYC).", "r²SCAN single point with band energies (16 atoms, 245 k-points, bands at 70 k-points, spin-polarised): 46 s on 16 vCPUs (AMD EPYC).", "r²SCAN single point with density of states (16 atoms, 75 k-points, 600-point k-mesh for the density of states, spin-polarised): 33 s on 16 vCPUs (AMD EPYC).", "r²SCAN+SOC single point with density of states (16 atoms, 75 k-points, 600-point k-mesh for the density of states): 73 s on 16 vCPUs (AMD EPYC).", "Together these used 1.7 vCPU-hours."]}}